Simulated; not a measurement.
{"formula": "InGaN2", "space_group": "I-42d", "property": "point defect", "of": {"defect": "Mg on In's site"}, "method": {"name": "DD-RSH-CAM supercell at one k-point, with the atoms held where r²SCAN left them after a search in PBEsol, and corrected for its size", "program": "VASP 6.6.1, with our DFT code for the band gap and the permittivities, and pydefect 0.10.1 for the correction", "known_error": "Four deep acceptors' levels were 0.4 to 1.2 eV deeper than measured."}, "notes": ["Charges from +1 to −1 were calculated, in a supercell of 64 atoms whose images lie 9.5 Å apart. There, at one mean-value k-point, away from Γ, VASP relaxed ten defect structures with PBEsol, and then, with r²SCAN, the best at each charge that the defect held. A relaxation stops, often at its first step in the second functional, once it is predicted to gain under 4 meV more in the first or 8 meV in the second, and that gain is counted. One that runs out of steps may have up to 50 meV left. The size correction (after Kumagai and Oba) uses a static permittivity of 12.0 to 12.3 by axis.", "Only the nearest neighbours are listed, so longer bonds may be left out.", "A shallow level's depth isn't the hybrid's own, since the model takes its mass and permittivity from the study in r²SCAN."], "caution": "Some of these results are doubtful; see the notes after them.", "structure": {"cell": {"a": 4.771, "c": 9.364}, "sites": [["In", "4a", 0, 0, 0], ["Ga", "4b", 0, 0, 0.5], ["N", "8d", 0.2863, 0.25, 0.125]], "relaxed_in": "r²SCAN", "starting_structure": "a calculated one from the Alexandria database"}, "values": {"host_band_gap_eV": 1.6, "stable_charges": [0, -1], "transition_levels": [{"charges": "0/-1", "above_valence_band_eV": 0.04, "below_conduction_band_eV": 1.56, "kind": "shallow acceptor"}]}, "ground_state": {"method": "r²SCAN", "program": "our DFT code", "energy_above_hull_meV_per_atom": 33, "magnetic_order": "none"}, "notes_on_the_results": {"notes": ["VASP then ran DD-RSH-CAM on two of the defect's structures and on the perfect cell, with the atoms held. Those are the states that were stable in r²SCAN or might become so, and the hybrid hasn't tested any other charge. The valence-band top is the perfect cell's highest level, moved by r²SCAN's step from its k-point to the true top, and the gap of 1.6 eV is DD-RSH-CAM's by our DFT code. DD-RSH-CAM's share of exact exchange falls from 100% at short range to 14% at long range, which is the inverse of the crystal's electronic permittivity, and is half way between at 0.4 Å.", "As the Fermi level rises through the gap, the defect's charge goes from 0 to −1. (0/−1) is shallow: no deeper state of its hole was found, and a hydrogen-like model with a calculated band mass of 0.49 free-electron masses binds it by roughly 0.045 eV. No positive state was found to be stable in the gap.", "Counting from the valence-band top, the study from r²SCAN's energies, in HSE06's gap of 1.5 eV, has (0/−1) shallow, about 0.045 eV from the valence-band top by a hydrogen-like model.", "At a charge of −1, it has 4 N at 2.09 Å, where In had 4 N at 2.16 Å.", "In DD-RSH-CAM some of the charge is in a band at a charge of 0, so that state is left out.", "These further numbers aren't settled. A state at a charge of 0 isn't counted, since some of the charge is in a band. If it is counted, then by DD-RSH-CAM's own states, at 0 and −1, (0/−1) lies 0.35 eV above the valence-band top. The energy of so spread a hole depends on the cell. At its one k-point, the perfect crystal's highest filled level lies 0.13 eV below the valence-band top, and the hole gains up to 0.27 eV by exchange with itself.", "The remaining notes are on the crystal's structure and ground state.", "At its size, the gap in r²SCAN is typically 20 to 40% too narrow, by our tests, and can be under half the real one."]}, "run_times": {"this_property": ["Our DFT code, r²SCAN DFPT permittivity and Born charges with their ground state (8 atoms, 400 k-points, further k-points of its own for the field's response): 96 s on 4 vCPUs (AMD EPYC 7R13).", "Our DFT code, RPA@r²SCAN dielectric matrix at one q-point with its ground state (8 atoms, 9 k-points, 956 empty bands, 150 eV screening cutoff): 20 s on 16 vCPUs (AMD EPYC).", "Our DFT code, DD-RSH-CAM single point (8 atoms, 147 k-points): 14 min on 16 vCPUs (AMD EPYC).", "Our DFT code, r²SCAN single point (8 atoms, 5×5×5 k-mesh): 7 s on 4 vCPUs (AMD EPYC).", "Our DFT code, HSE06 single point (8 atoms, 147 k-points): 8.5 min on 16 vCPUs (AMD EPYC).", "Our DFT code, r²SCAN single point with band energies (8 atoms, 6×6×6 k-mesh, bands at 4 k-points): 8 s on 4 vCPUs (AMD EPYC).", "Our DFT code, r²SCAN DFPT Γ-point phonons, permittivity and Born charges with their ground state (8 atoms, 400 k-points, further k-points of its own for the field's response): 30 s on 16 vCPUs (AMD EPYC).", "pydefect, finite-size charge corrections, 11 runs: 2 to 3 s each on 4 vCPUs, summing to 27 s.", "Its runs, timed or not, include those on the perfect crystal, and the semilocal search for the defect's structures."]}}